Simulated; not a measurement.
{"formula": "MnSiO3", "space_group": "P-1", "property": "surface energy and band edges", "of": {"face": "(1 -1 1)", "termination": "O (out of MnO2), with Mn (out of MnSiO2) at 0.34 Å, O (out of MnO) at 0.64 Å, Mn (out of MnO) at 0.95 Å, SiO2 (out of MnSiO2) at 1.27 Å, O at 1.49 Å, MnO (out of MnO2) at 1.69 Å and MnSiO at 1.96 Å beneath it as cut"}, "method": {"name": "r²SCAN+U (U = 1.7 eV on Mn) on a slab, with HSE06 for the band edges that are marked so", "program": "dft", "known_error": "Magnets with a gap are untested, and on ten faces of other crystals ionisation energies were on average 0.8 eV too low in r²SCAN and 0.4 eV off in HSE06, and up to 1.7 and 1.1 too low. No slab in those tests had a U."}, "notes": ["The slab was started in the crystal's magnetic order, and no other was tried at the face.", "The band edges are the crystal's own, and leave out the face's states in the gap.", "The moments are sizes, for each element's outermost atoms, however deep those lie. Each is within a sphere whose radius is about 0.4 of its atom's shortest bond, so a change in that bond at the face changes the value by that alone.", "The cut isn't flat, but goes round some atoms.", "With a U, the d or f electrons at a face may have several states, and no other was sought.", "The slab is bare and stoichiometric. A learned potential (PET-OMat) chose its cut and starting positions, from which r²SCAN+U relaxed it, with its middle held. A reconstruction may have been missed.", "The remaining notes are on the crystal's structure and ground state.", "In our tests on oxides of divalent Mn or Ni, the gap in r²SCAN with a U was mostly too narrow, by up to 1.8 eV.", "r²SCAN+U can choose the wrong magnetic order, or give one to a crystal that really has none."], "caution": "The crystal's structure or ground state is in some doubt; see the notes after the results.", "values": {"surface_energy_J_per_m2": 0.83, "ionisation_energy_eV": 5.78, "electron_affinity_eV": 2.53, "ionisation_energy_hse06_eV": 6.42, "electron_affinity_hse06_eV": 2.15, "gap_at_face_eV": 3.14, "filled_surface_states_above_valence_top_eV": 0.11, "tensile_surface_stress_averaged_over_directions_N_per_m": 0.3, "outer_atoms_move_out_from_slab_middle_A": {"O": -0.1}, "moment_within_spheres_of_topmost_atoms_μB": {"Mn": 3.96}, "their_moment_within_spheres_in_the_crystal_μB": {"Mn": 4.21}}, "structure": {"cell": {"a": 6.706, "b": 7.642, "c": 11.86, "alpha": 105.6, "beta": 92.3, "gamma": 94.4}, "sites": [["Mn", "2i", 0.0285, 0.1229, 0.1467], ["Mn", "2i", 0.1296, 0.316, 0.4455], ["Mn", "2i", 0.1851, 0.5089, 0.7292], ["Mn", "2i", 0.2004, 0.6986, 0.0278], ["Mn", "2i", 0.3464, 0.9657, 0.2925], ["Si", "2i", 0.1507, 0.076, 0.6538], ["Si", "2i", 0.2456, 0.2545, 0.9091], ["Si", "2i", 0.2989, 0.5486, 0.2662], ["Si", "2i", 0.3628, 0.7404, 0.5335], ["Si", "2i", 0.4967, 0.2237, 0.1226], ["O", "2i", 0.0426, 0.0441, 0.3187], ["O", "2i", 0.0587, 0.1544, 0.9587], ["O", "2i", 0.1063, 0.2515, 0.6107], ["O", "2i", 0.11, 0.4053, 0.2689], ["O", "2i", 0.1858, 0.4511, 0.9032], ["O", "2i", 0.1954, 0.5995, 0.5658], ["O", "2i", 0.2603, 0.6961, 0.1951], ["O", "2i", 0.2664, 0.7982, 0.8704], ["O", "2i", 0.2824, 0.9449, 0.5589], ["O", "2i", 0.2984, 0.1398, 0.7765], ["O", "2i", 0.339, 0.0696, 0.1435], ["O", "2i", 0.3897, 0.6762, 0.3932], ["O", "2i", 0.4196, 0.23, 0.3997], ["O", "2i", 0.4481, 0.2587, 0.9927], ["O", "2i", 0.484, 0.4265, 0.2161]], "relaxed_in": "r²SCAN+U (U = 1.7 eV on Mn)", "starting_structure": "a measured one from the Crystallography Open Database", "slab": {"atoms": 250, "thickness_A": 24.9, "surface_cell": {"a": 9.77, "b": 12.26, "gamma": 77.0}}}, "ground_state": {"method": "r²SCAN+U", "program": "dft", "energy_above_hull_meV_per_atom": 0, "magnetic_order": "ferrimagnetic", "kind_of_order_is_decided_in_this_method": false}, "notes_on_the_results": {"notes": ["The cut breaks 13.7 Mn–O (2.12 to 2.23 Å) bonds per nm², besides 1.7 Mn–O (2.86 Å) contacts, for the two new faces together.", "The remaining notes are on the crystal's structure and ground state.", "The magnetic order is undecided, since the lowest states are too close to rank with confidence.", "The gap depends on the order: in r²SCAN+U and on the same k-points, another state, with opposed spins and no net moment, has a gap that is 0.08 eV wider."]}, "run_times": {"this_property": ["The learned potential PET-OMat, first guess at the structure, which DFT may not use (50 atoms): 29 s on 4 vCPUs (AMD EPYC).", "The learned potential PET-OMat, screening and relaxations of candidate slabs, 6 runs: from 9 s (at most 96 atoms) to 32 min (at most 200 atoms, 13 faces) on 16 vCPUs, summing to 51 min.", "r²SCAN+U relaxation in a fixed cell, 5 runs (spin-polarised, cell with vacuum): from 1.9 min (100 atoms, 6 k-points, 5 steps) to 12 min (250 atoms, 4 k-points, 6 steps) on 16 vCPUs (AMD EPYC), summing to 29 min.", "r²SCAN+U single point, 9 runs (spin-polarised): from 34 s (100 atoms, 2 k-points, cell with vacuum) to 9.7 min (250 atoms, 6 k-points, cell with vacuum) on 16 vCPUs, summing to 23 min.", "r²SCAN+U single point (50 atoms, 30 k-points, spin-polarised): 2.8 min on 4 vCPUs (Intel Xeon Platinum 8488C).", "r²SCAN+U single point with band energies, 4 runs (spin-polarised): from 26 s (50 atoms, 12 k-points, bands at 1 k-point) to 24 min (250 atoms, 6 k-points, bands at 14 k-points, cell with vacuum) on 16 vCPUs (AMD EPYC), summing to 35 min.", "HSE06 single point with band energies (50 atoms, 12 k-points, bands at 3 k-points, spin-polarised): 1.8 min on 32 vCPUs (AMD EPYC).", "HSE06 single point, 2 runs (2 k-points, spin-polarised, cell with vacuum): 38 min (100 atoms) and 2.6 h (150 atoms) on 32 vCPUs (AMD EPYC).", "Together these used 141 vCPU-hours.", "These runs were for 3 cuts of its faces together."]}}